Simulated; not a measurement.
{"formula": "CsMo3Se3", "space_group": "P6_3/m", "property": "electric field gradients and quadrupole couplings", "method": {"name": "r²SCAN+rVV10", "program": "dft", "known_error": "These runs use's own PAW data, which differ from the ground state's."}, "notes": ["The gradients are for atoms at rest. Vzz is the tensor's principal value of largest size. A coupling is the size of eQVzz/h, for the isotope's tabulated quadrupole moment Q (Stone, IAEA, INDC(NDS)-0833, 2021)."], "caution": "Some of these results are doubtful; see the notes after them.", "structure": {"cell": {"a": 9.565, "c": 4.482}, "sites": [["Cs", "2c", "1/3", "2/3", 0.25], ["Mo", "6h", 0.0244, 0.1698, 0.25], ["Se", "6h", 0.3395, 0.2891, 0.25]], "relaxed_in": "r²SCAN+rVV10", "starting_structure": "a calculated one from the Materials Project"}, "values": {"sites": {"Cs": {"Vzz_1e21_V_per_m2": 6.56, "asymmetry": 0.0, "Vzz_axis": "along c", "isotope": "133Cs", "quadrupole_coupling_size_MHz": 0.544, "highest_NQR_line_MHz": 0.117}, "Mo": {"Vzz_1e21_V_per_m2": -6.61, "asymmetry": 0.73, "isotope": "95Mo", "quadrupole_coupling_size_MHz": 3.52, "highest_NQR_line_MHz": 0.973}, "Se": {"Vzz_1e21_V_per_m2": -9.18, "asymmetry": 0.6}}}, "ground_state": {"method": "r²SCAN+rVV10", "program": "dft", "energy_above_hull_meV_per_atom": 0, "magnetic_order": "none"}, "notes_on_the_results": {"notes": ["At Mo and Se, a coarser mesh of k-points may change the gradient by up to a quarter, or by 0.04 × 10²¹ V/m² where it is small.", "The remaining notes are on the crystal's structure and ground state.", "The ground state's bands, in r²SCAN+rVV10, touch or overlap only slightly, and that functional can close a real gap."]}, "run_times": {"this_property": ["r²SCAN+rVV10 single point with electric field gradients (14 atoms, 686 k-points): 2.1 min on 4 vCPUs (Intel Xeon).", "r²SCAN+rVV10 single point with electric field gradients on a coarser k-mesh as a check (14 atoms, 297 k-points): 58 s on 4 vCPUs (Intel Xeon).", "Together these used 12 vCPU-minutes."]}}